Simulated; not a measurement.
{"property": "capture of carriers at a defect's level", "host": "β-Si₃N₄", "formula": "Si3N4", "space_group": "P6_3/m", "defect": "B on a site of Si next to Ge on a site of Si", "symbol": "B_Si–Ge_Si", "level": "(-2/-3)", "method": "Every value is calculated by DFT, and not measured, in our plane-wave PAW DFT code. Each is under its method's name: the screened hybrid HSE06; DD-r²SCAN, which is r²SCAN with a share of 1/ε∞ = 0.248 of unscreened exact exchange; the middle-range hybrid HISS; or plain r²SCAN, whose gap is too narrow. The cell has 168 sites, on r²SCAN's lattice, with one mean-value k-point and smooth cutoffs centred on 480 eV (HSE06 and HISS) and 510 eV (DD-r²SCAN and r²SCAN). Each charge's start came from a search of many sites, shapes and spins in r²SCAN and HSE06, on an earlier build. HSE06 relaxed those starts. To find two states that a downhill path joins, one charge's structure is then given the other charge and relaxed. Each method relaxed both states at those spins, and followed each along the line through the minima, with closed shells kept unpolarised. Lower electronic states were searched for at both minima's structures, and not at the other points. The points take a looser SCF tolerance than the default, which moved a test's energy by under 0.2 meV. Where the carrier leaves its orbital on the defect, the difference of the two curves is extended as a straight line. Levels have Kumagai and Oba's correction (Phys. Rev. B 89, 195205), and count from that method's own band edges. The ions beyond the cell are added, as a second vibration that a point charge displaces, to the relaxation energies, Huang–Rhys factors, light, barriers and cross-sections. Cross-sections follow Alkauskas, Yan and Van de Walle (Phys. Rev. B 90, 075202), on each method's anharmonic curves. All take HSE06's electron–phonon coupling with the bands within 26 meV of the edge, uncorrected for the cell's charge, and a point charge's Sommerfeld factor at HSE06's harmonic mean mass. That analysis is by our own code. There is no spin–orbit coupling, dispersion term, vibrational entropy or narrowing of the gap by vibrations.", "lab_check": {"result": "This kind missed most of the marks that were set before it was compared with measurements. Only its levels passed. The figures are HSE06's, mostly for Si, Ge and GaN, and no gate oxide or silicon nitride was checked.", "levels": "Passed in HSE06 and DD-r²SCAN, and missed in the other two. 55 of 57 were found, and missed by 0.13 eV on average (10% of the gap), and by up to 0.67. DD-r²SCAN's missed by 0.13, HISS's by 0.18 and r²SCAN's by 0.28. Differences within a host missed by 0.14 eV, which is 90% of their mean size, though those over 0.2 eV had the right sign in 93% of pairs. The only three in oxides (Ga₂O₃ and ZnO) were all about 0.4 eV too shallow (34 to 71% of their depth). HSE06's gaps of GaN and AlN are 8% too narrow, and the other hybrids' 5 to 16% too wide. Oxides' gaps may be further off.", "relaxation_energies": "Missed. 20 were too large by 0.17 eV on average (53% of the measured mean), as an offset and not a factor, and the other hybrids' were larger still. In GaN about 0.07 eV of that comes from how the measured ones are defined. Changes within a host were good to 28%, and those over 0.1 eV had the right sign in 96% of pairs. Ten phonon energies were 37% too low, largely as they leave out the ions beyond the cell.", "light": "Missed. All 16 energies were too low, by 0.45 eV on average (17%; DD-r²SCAN's missed by 12% and HISS's by 11%) and by up to 1.3 in ZnO, though changes over 0.2 eV within a host all had the right sign. Ten widths in GaN were within 11% on average, but their order was unreliable.", "cross_sections": "Missed badly. 30 of 44 got a value. The 16 that release under three times their relaxation energy were off by a median factor of 10, and by up to 10⁵. The other 14 were off by a median factor of about 6,000, and by up to 10¹⁰ or more, nearly all too low, as were all 7 at attractive centres.", "barriers": "Missed. The cross-sections' own had a value for only 11, which missed by 0.02 eV on average, or as much as their size. Of the 16 classical barriers on the curves, 8 were under 0.1 eV, and the rest were 0.12 to 2.3 eV. So a high barrier or a small cross-section here doesn't show that the real capture is slow."}, "known_error": "A random sample, of 69 levels of 25 defects, was repeated in HSE06 in a cell about twice as large, at one k-point. In gaps over 2 eV the levels moved by 0.3% of the gap on average, the relaxation energies by 1.5% of their mean and the barriers by 5% of theirs. In narrower gaps those were 1.3%, 7% and 27%, the last mostly in a few cases. Cross-sections typically moved under twofold, but at worst by over 10⁵ (in Ge). By the later, fuller set of those repeats, about one in nine distances between the minima, and one in seven Huang–Rhys factors, moved by 10% or more. Searching 26 crossings in all coordinates changed their barriers by about 20% of their mean, and lowered 5 by over 0.1 eV. In a small cell, VASP's HSE06 repeated 172 sums of the two relaxation energies to 0.3% of their mean in the wider gaps, and to 0.5% in the narrower. In one more it ended in another electronic state, and was 55% higher. A barrier that rests on an extended curve is rough. Searching 61 defects again, with three times the random moves, found a lower state at 7 of their 183 stable charges (4%).", "definitions": "Q is the mass-weighted distance along the straight line from the higher charge's minimum (x = 0) to the lower's (x = 1). A charge's relaxation energy is its energy at the other's structure above its own minimum. Its phonon energy is from the cell's curvature along Q about that minimum, and its Huang–Rhys factor counts the phonons in its relaxation. A barrier on the curves is the least classical energy at which the two states meet, with the carrier at its band's edge. Tunnelling or a crossing off the line can make a real activation energy far lower, and a repulsive centre's field adds to it. Marcus's is (released − λ)²/4λ, for the mean relaxation energy λ, where the two are within twofold. A capture is inverted if it releases more than the final charge's relaxation energy. Light's energies are vertical ones, between the level and that band's edge. They're given where they lie in the gap and both charges keep the carrier on the defect, and don't show that it glows. A width is at half height, for a Gaussian. It takes one vibration along the line for all those in the cell, and so is narrower than they would give wherever soft and stiff ones both take part. A cross-section is for direct capture by many phonons alone, into one final structure, and is the coefficient over √(3kT/m), with the density-of-states mass. It leaves out capture through excited or hydrogen-like states, other vibrations, Auger capture and light, so a real one can be far larger. The carrier is taken to be in its band, though many oxides trap holes by themselves. A host's atom between the sites, with an empty site beside it, has sometimes just swung aside by about 1 Å, with its bonds whole. A small v is a vacancy.", "notes_with_values_in_HSE06_unless_they_name_another_method": ["Some of these results are doubtful; see the notes after them."], "band_gap_eV": {"HSE06": 5.77, "DD-r²SCAN": 6.95, "HISS": 6.62, "r²SCAN": 4.99}, "level_above_valence_band_eV": {"HSE06": 5.49, "DD-r²SCAN": 6.2, "HISS": 6.2, "r²SCAN": 4.88}, "distance_between_the_minima_u½Å": {"HSE06": 2.16, "DD-r²SCAN": 2.13, "HISS": 2.16, "r²SCAN": 2.16}, "longest_move_of_an_atom_Å": {"HSE06": 0.18, "DD-r²SCAN": 0.18, "HISS": 0.19, "r²SCAN": 0.18}, "part_of_each_relaxation_energy_from_ions_beyond_the_cell_eV": 0.21, "states": [{"charge": -2, "net_spin_μB": 1, "structure_in_HSE06": "One B lies on a 4-fold site of Si, with 4 N at 1.49 to 1.64 Å. One Ge lies on a 4-fold site of Si, with 4 N at 1.87 to 1.95 Å. Those two atoms are 2.94 Å apart.", "relaxation_energy_eV": {"HSE06": 1.5, "DD-r²SCAN": 1.57, "HISS": 1.59, "r²SCAN": 1.46}, "phonon_energy_meV": {"HSE06": 44, "DD-r²SCAN": 46, "HISS": 47, "r²SCAN": 43}, "Huang_Rhys_factor": {"HSE06": 31.0, "DD-r²SCAN": 31.0, "HISS": 31.0, "r²SCAN": 31.0}}, {"charge": -3, "net_spin_μB": 0, "structure_in_HSE06": "One B lies on a 4-fold site of Si, with 4 N at 1.45 to 1.65 Å. One Ge lies 0.40 Å from a 4-fold site of Si, with 4 N at 1.88 to 2.00 Å and 1 Si at 2.41 Å. Those two atoms are 3.00 Å apart.", "relaxation_energy_eV": {"HSE06": 1.32, "DD-r²SCAN": 1.41, "HISS": 1.44, "r²SCAN": 1.23}, "phonon_energy_meV": {"HSE06": 52, "DD-r²SCAN": 54, "HISS": 54, "r²SCAN": 51}, "Huang_Rhys_factor": {"HSE06": 23.0, "DD-r²SCAN": 24.0, "HISS": 24.0, "r²SCAN": 22.0}}], "electron_capture": {"reaction": "B_Si–Ge_Si(-2) + e⁻ → B_Si–Ge_Si(-3)", "centre": "repulsive", "energy_released_eV": {"HSE06": 0.28, "DD-r²SCAN": 0.75, "HISS": 0.43, "r²SCAN": 0.11}, "barrier_on_the_curves_eV": {"DD-r²SCAN": 0.09}, "Marcus's_barrier_eV": {"HSE06": 0.23, "DD-r²SCAN": 0.09, "HISS": 0.2, "r²SCAN": 0.29}, "absorbed_light_that_frees_the_carrier_eV": {"HSE06": 1.78, "DD-r²SCAN": 2.32, "HISS": 2.02, "r²SCAN": 1.56}, "doubts_on_the_cross_section": "A point charge overstates the repulsion of so heavy or weakly screened a carrier.", "direct_multiphonon_cross_section_at_300_K_cm²": {"HSE06": 6.1e-23, "DD-r²SCAN": 1.5e-20, "HISS": 2.4e-22, "r²SCAN": 4.6e-24}, "its_range_among_the_hybrids_in_decades": 2.4, "in_HSE06": {"coupling_eV_per_u½Å": 0.068, "coupling_taken_at": "B_Si–Ge_Si(-3)", "Sommerfeld_factor_at_300_K": 1.1e-05, "coefficient_at_300_K_cm³_per_s": 8.4e-16, "cross_section_cm²": {"150 K": "under 1e-24", "450 K": 2.1e-21}, "its_activation_energy_near_300_K_eV": 0.25}}, "hole_capture": {"reaction": "B_Si–Ge_Si(-3) + h⁺ → B_Si–Ge_Si(-2)", "centre": "attractive", "energy_released_eV": {"HSE06": 5.49, "DD-r²SCAN": 6.2, "HISS": 6.2, "r²SCAN": 4.88}, "barrier_rests_on_an_extended_curve_in": "HSE06, DD-r²SCAN, HISS and r²SCAN", "barrier_on_the_curves_eV": {"HSE06": "over 2.5", "DD-r²SCAN": "over 2.5", "HISS": "over 2.5", "r²SCAN": "over 2.5"}, "Marcus's_barrier_eV": {"HSE06": "over 2.5", "DD-r²SCAN": "over 2.5", "HISS": "over 2.5", "r²SCAN": 2.33}, "emitted_light_eV": {"HSE06": 3.99, "DD-r²SCAN": 4.63, "HISS": 4.6, "r²SCAN": 3.43}, "its_width_at_0_K_eV": {"HSE06": 0.71, "DD-r²SCAN": 0.73, "HISS": 0.74, "r²SCAN": 0.7}, "doubts_on_the_cross_section": "In HSE06 the capture releases over three times its relaxation energy, where one vibration gives far too little, and other routes usually take over. An attractive centre often captures much faster through its hydrogen-like states.", "direct_multiphonon_cross_section_at_300_K_cm²": {"HSE06": "under 1e-24", "DD-r²SCAN": "under 1e-24", "HISS": "under 1e-24", "r²SCAN": "under 1e-24"}, "in_HSE06": {"coupling_eV_per_u½Å": 0.026, "coupling_taken_at": "B_Si–Ge_Si(-2)", "Sommerfeld_factor_at_300_K": 62.0}}, "agreement_between_methods": {"the_level_lies": {"in the gap's upper half": "HSE06, DD-r²SCAN, HISS and r²SCAN"}, "the_lower_barrier_on_the_curves_is": {"the electron's": "HSE06, DD-r²SCAN, HISS and r²SCAN"}, "the_electron's_capture_is": {"not inverted": "HSE06, DD-r²SCAN, HISS and r²SCAN"}, "the_hole's_capture_is": {"inverted": "HSE06, DD-r²SCAN, HISS and r²SCAN"}, "range_of_λ_among_the_hybrids_as_percent_of_its_mean": 7}, "atoms_in_HSE06": {"orbital_that_takes_the_carrier": "By Löwdin's projections at x = 0.5 and one k-point, which can make like atoms differ, it has 30% on Ge1 (mostly p), 17% on N1 (mostly p), 14% on N7 (mostly p) and 11% on Si1 (mostly p), and 3% on the half of the atoms that is furthest from the defect.", "bonds_and_near_distances_that_change_most_Å_from_-2_to_-3": ["Si1–Ge1 2.714 → 2.411", "Si1–N9 1.775 → 1.885", "N6–Ge1 1.912 → 1.994", "Si2–N10 1.767 → 1.830", "N1–B1 1.494 → 1.446", "N7–Ge1 1.948 → 1.996"], "columns": "atom | place at x = 0, in Å from the defect's middle | move to x = 1, in Å | moments at x = 0 and 1, in μB | Bader charges likewise", "nearest_atoms": ["B1 | -0.06 -0.12 -1.46 | 0.00 -0.03 -0.06 | 0.03 0.00 | 2.27 2.27", "Ge1 | 0.06 0.12 1.46 | 0.03 0.15 -0.02 | 0.28 0.00 | 1.79 1.37", "N1 | -0.11 0.79 -0.28 | 0.03 -0.07 -0.09 | 0.16 0.00 | -2.13 -2.15", "N2 | -0.07 0.77 -2.78 | 0.00 -0.02 -0.04 | 0.01 0.00 | -2.33 -2.34", "N3 | -1.33 -1.12 -1.39 | 0.00 -0.03 -0.03 | 0.00 0.00 | -2.32 -2.32", "N4 | 1.28 -1.07 -1.40 | 0.01 -0.03 -0.05 | 0.00 0.00 | -2.32 -2.31", "N5 | 1.44 -1.14 1.57 | -0.01 0.05 0.00 | 0.01 0.00 | -2.19 -2.21", "N6 | -1.41 -1.10 1.56 | 0.02 0.04 0.00 | 0.00 0.00 | -2.21 -2.22", "N7 | -0.10 0.89 3.24 | -0.05 -0.02 0.09 | 0.14 0.00 | -2.22 -2.28", "Si1 | -0.21 2.45 0.09 | 0.04 -0.12 0.13 | 0.09 0.00 | 3.13 2.93", "Si2 | -0.22 2.55 3.02 | 0.00 -0.06 -0.07 | 0.05 0.00 | 3.18 3.15", "N8 | -1.07 2.99 1.55 | -0.04 0.10 0.02 | 0.04 0.00 | -2.42 -2.42", "N9 | -1.05 3.06 -1.35 | 0.01 -0.04 0.05 | 0.00 0.00 | -2.39 -2.37", "N10 | -1.04 3.08 4.49 | 0.01 0.00 -0.02 | 0.00 0.00 | -2.39 -2.38"]}, "curves_in_HSE06": {"columns": "x | Q in u½Å | the cell's energy in eV above its own minimum, of B_Si–Ge_Si(-2) | of B_Si–Ge_Si(-3). Brackets mark a point that the curve leaves out, as one charge's electrons are changing their state there or before it, and a dash one that wasn't obtained.", "points": ["-1.86 | -4.02 | 2.756 | –", "-1.30 | -2.81 | 1.364 | –", "-0.78 | -1.68 | 0.553 | (2.217)", "-0.34 | -0.74 | 0.121 | (1.680)", "0.00 | 0.00 | 0.000 | 1.116", "0.25 | 0.54 | 0.072 | 0.695", "0.50 | 1.08 | 0.302 | 0.336", "0.75 | 1.62 | 0.704 | 0.090", "1.00 | 2.16 | 1.292 | 0.000", "1.32 | 2.84 | 2.315 | 0.166", "1.59 | 3.45 | 3.482 | 0.621", "1.87 | 4.05 | 4.906 | 1.420", "2.16 | 4.66 | (6.538) | 2.621"]}, "host_crystal": {"primitive_cell_Å": ["0.0000 0.0000 -2.9061", "3.8027 -6.5865 0.0000", "-7.6055 0.0000 0.0000"], "supercell_matrix": [[0, 2, 1], [0, 1, -1], [-4, -1, 0]], "nearest_image_Å": 13.2, "means_over_directions_in_r²SCAN": {"optical_permittivity": 4.02, "static_permittivity": 7.75, "mean_longitudinal_optical_phonon_meV": 130}, "masses_of_one_band_and_valley_in_HSE06": {"electron": {"density_of_states": 0.71, "harmonic_mean": 0.47}, "hole": {"density_of_states": 1.0, "harmonic_mean": 0.96}}}, "notes_on_the_results": {"notes_with_values_in_HSE06_unless_they_name_another_method": ["B_Si–Ge_Si(-2) is never the lowest charge (a negative U), by at least 0.78 eV: -1 and -3 are equal at 5.17 eV from the valence band's edge.", "This B_Si–Ge_Si(-3) lies 1.11 eV above the lowest that was found at that charge, and so is metastable. The level between the two charges' lowest states is at 4.38 eV from the valence band's edge.", "In the search for starts this pair at -2 and -3 lay above its separated parts at every Fermi level, so there it isn't bound, and would last only while they can't move."]}, "run_times": ["HSE06 relaxation and search for lower electronic states in our DFT code, 4 runs (168 atoms): 19 to 25 s each on one H100.", "HSE06 in our DFT code: both charges' relaxations, the points of both curves, and the searches for lower electronic states (168 atoms): 142 s on one H100.", "HSE06 relaxation of the perfect supercell, and band edges in the primitive cell, in our DFT code (168 atoms): 27 s on one H200.", "HSE06 electron–phonon couplings with the band edges in our DFT code (168 atoms): 108 s on one H100.", "DD-r²SCAN in our DFT code: both charges' relaxations, the points of both curves, and the searches for lower electronic states (168 atoms): 170 s on one H100.", "DD-r²SCAN relaxation of the perfect supercell, and band edges in the primitive cell, in our DFT code (168 atoms): 17 s on one H200.", "HISS in our DFT code: both charges' relaxations, the points of both curves, and the searches for lower electronic states (168 atoms): 182 s on one H100.", "HISS relaxation of the perfect supercell, and band edges in the primitive cell, in our DFT code (168 atoms): 37 s on one H200.", "r²SCAN in our DFT code: both charges' relaxations, the points of both curves, and the searches for lower electronic states (168 atoms): 565 s on 32 vCPUs (AMD EPYC 9755).", "r²SCAN relaxation of the perfect supercell, and band edges in the primitive cell, in our DFT code (168 atoms): 12 s on 32 vCPUs (AMD EPYC)."]}